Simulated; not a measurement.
{"formula": "TiCuAu2", "space_group": "Pmmm", "property": "electric field gradients and quadrupole couplings", "method": {"name": "r²SCAN", "program": "dft", "known_error": "These runs use the DFT code's usual PAW data, as the ground state did."}, "notes": ["The gradients are for atoms at rest. Vzz is the tensor's principal value of largest size. A coupling is the size of eQVzz/h, for the isotope's tabulated quadrupole moment Q (Stone, IAEA, INDC(NDS)-0833, 2021). A site's number counts its element's sites in the structure's order.", "Spin–orbit coupling is left out, which can move the gradients at and beside Au. In our tests it moved some heavy elements' by next to nothing, and Bi's in Bi₂Se₃ by over half.", "The gradients are those of the magnetic state, whose order, uneven filling of the orbitals or slight distortion can give a site a gradient or an asymmetry that the structure's symmetry forbids. Where it makes a site's atoms differ, the largest is given. An NQR line leaves out the hyperfine field of that order, which would split it.", "The remaining notes are on the crystal's structure and ground state.", "r²SCAN can give a metal moments that are too large, or that the real one lacks, and can choose the wrong order."], "caution": "Some of these results are doubtful; see the notes after them.", "values": {"sites": {"Ti": {"Vzz_1e21_V_per_m2": 2.48, "asymmetry": 0.18, "isotope": "49Ti", "quadrupole_coupling_size_MHz": 14.8, "highest_NQR_line_MHz": 3.16}, "Cu": {"Vzz_1e21_V_per_m2": 0.83, "asymmetry": 0.45, "isotope": "63Cu", "quadrupole_coupling_size_MHz": 4.41, "highest_NQR_line_MHz": 2.28}, "Au1": {"Vzz_1e21_V_per_m2": -11.0, "asymmetry": 0.23, "Vzz_axis": "along c (towards a neighbouring Au)", "isotope": "197Au", "quadrupole_coupling_size_MHz": 146, "highest_NQR_line_MHz": 73.6}, "Au2": {"Vzz_1e21_V_per_m2": 3.08, "asymmetry": 0.51, "Vzz_axis": "along b", "isotope": "197Au", "quadrupole_coupling_size_MHz": 40.7, "highest_NQR_line_MHz": 21.2}}}, "structure": {"cell": {"a": 3.049, "b": 6.108, "c": 6.742}, "sites": [["Ti", "2m", 0, 0.2309, 0], ["Cu", "2n", 0, 0.2685, 0.5], ["Au", "2s", 0.5, 0, 0.279], ["Au", "2t", 0.5, 0.5, 0.2498]], "relaxed_in": "r²SCAN", "starting_structure": "a calculated one from the Alexandria database"}, "ground_state": {"method": "r²SCAN", "program": "dft", "energy_above_hull_meV_per_atom": 81, "magnetic_order": "antiferromagnetic", "kind_of_order_is_decided_in_this_method": false}, "notes_on_the_results": {"notes": ["At Au2, a coarser mesh of k-points changes the gradient by 6%.", "By Löwdin's projections in the DFT code, Au1's d orbitals hold 9.65 electrons, and dxy + dx²−y² − (dxz + dyz)/2 − dz² is +0.03, with z along the axis of Vzz; Au2's d orbitals hold 9.66 electrons, and dxy + dx²−y² − (dxz + dyz)/2 − dz² is 0.00, with z along the axis of Vzz. These counts move charge from anions to cations, so they compare only between sites with like neighbours, and to about 0.03 electron. A positive imbalance makes Vzz more positive, but uneven p orbitals, which aren't counted, often outweigh it.", "The gradient at Au1 and Au2 is less sure than the known error says. Those of linear gold(I) were 11 to 38% too small, and those of square-planar gold(III) up to 1.9 mm/s off, most of all where the measured one is near zero.", "At Ti and Cu, a coarser mesh of k-points may change the gradient by up to a quarter, or by 0.04 × 10²¹ V/m² where it is small.", "The remaining notes are on the crystal's structure and ground state.", "The crystal's relaxation began in space group P4/mmm with 4 atoms in the primitive cell, and didn't keep that symmetry.", "Against the structure on which the magnetic orders were first compared, the lowest one's relaxation shifts atoms by up to 0.12 Å."]}, "run_times": {"this_property": ["r²SCAN single point with electric field gradients (16 atoms, 768 k-points, spin-polarised): 4.1 min on 16 vCPUs (Intel Xeon).", "r²SCAN single point with electric field gradients on a coarser k-mesh as a check (16 atoms, 352 k-points, spin-polarised): 95 s on 16 vCPUs (Intel Xeon).", "r²SCAN single point (16 atoms, 864 k-points, spin-polarised): 2.0 min on 16 vCPUs (Intel Xeon).", "Together these used 2.0 vCPU-hours."]}}